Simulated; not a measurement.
{"layers_of": "acac", "formula": "C5H7O2", "series": "Only the coverage changes.", "abbreviations": {"acac": "acetylacetonate, C5H7O2"}, "face": "NiSi₂(111)", "about": "Part of a network of reactions for the thermal atomic layer deposition of NiSi2 on itself. The slab was cut from the crystal at rev-vdW-DF2's lattice (a = 5.437 Å), and is 10.9 Å thick, with its lowest 50% of atoms held and Si outermost. In rev-vdW-DF2 it had the lowest surface energy of 18 endings of 9 low-index faces that aren't polar, each in its smallest cell, at chemical potentials midway between those of the film's equilibria with its two neighbouring solids. In rev-vdW-DF2's tests of this slab with Cl, CO and an adatom, a finer k-mesh than the energies' moved an energy of adsorption by up to 0.02 eV (2.5%), a wider cell (where the site was the same) by 0.009 eV (1.1%), and more held layers by 0.01 eV (1.2%), where the percentages are of those energies' mean size.", "method": "Plane-wave PAW DFT in our DFT code. rev-vdW-DF2 made the structures and vibrations, from starts that learned potentials proposed, and r²SCAN+rVV10, optB88-vdW and RPBE are single points on those structures. optB88-vdW is close kin to rev-vdW-DF2, so their agreement shows little. RPBE has no dispersion, so it binds large fragments too weakly, to the slab and to each other. A star marks what is adsorbed. Energies are electronic, with no zero-point energy unless they say so. PET-MAD ran with D3 dispersion. The slab is Ni48Si96, with its lowest 72 atoms held, in a cell of 1.54 nm² by 32.5 Å, with a dipole correction. Its k-mesh is 2×2 shifted for structures and 2×2 shifted for energies, which are extrapolated from a Gaussian smearing of 0.2 eV. Each energy had a search for lower electronic states. rev-vdW-DF2's also tested for a magnet, and the other methods have spin only where it found one. Each layer is the lowest that was found with every copy whole and touching the slab, and with no atom of the slab over about 1.8 Å from its site. It has to repeat with the cell, so an order that doesn't fit is missed. Copies may not come within bonding distance, of about 1.25 single bonds, except by metal, Si or B atoms, or as bare P. Nothing here tests a layer against breaking up, or against a compound of the film. The cell holds only a few copies, and some counts can't pack evenly in it. So where the binding jumps, and by how much, depends on the cell as well as on the ligand. ", "known_errors": ["Against 9 binding energies of H, O and small molecules on Ru, Rh and Ir, derived from measurements, the mean absolute error was 0.33 eV (29% of the mean size) in rev-vdW-DF2, 0.49 (43%) in r²SCAN+rVV10, 0.33 (29%) in optB88-vdW and 0.29 (25%) in RPBE. In rev-vdW-DF2, all of them were too strong. RPBE's error is mostly that of NH₃ and two alkanes, which it binds too weakly or not at all. In rev-vdW-DF2, 7 differences between them of over 0.2 eV (0.61 on average) were 25% off, and 100% had the right sign. So rev-vdW-DF2 missed our pass mark (0.2 eV and 25%, with differences under 50% off and 85% right in sign). Trends between faces are barely tested. No measured case had a halogen, a precursor or a large ligand, or was on Mo or a compound.", "Against the 7 densest layers seen in vacuum on Ru and Rh, the mean absolute error was 0.10 of a layer (17% of the mean size) in rev-vdW-DF2, 0.14 (23%) in r²SCAN+rVV10, 0.10 (17%) in optB88-vdW and 0.08 (14%) in RPBE. Ours end where one more molecule binds by under 30 kT, partly at assumed temperatures, and Cl's and Br's were 56% and 31% too dense in rev-vdW-DF2, though slow sticking may limit the measured ones. Against 2 measured falls of binding with coverage on Ru, the mean absolute error was 0.18 eV (41% of the mean size) in rev-vdW-DF2, 0.15 (34%) in r²SCAN+rVV10, 0.18 (40%) in optB88-vdW and 0.07 (16%) in RPBE. So rev-vdW-DF2 met our pass mark (20% in the layers, and 0.2 eV and 50% in the falls). No measured case was of a large ligand, or on Mo or a compound.", "For 42 random fragments and faces, a search twice as long from another seed differed by 0.010 eV a copy on average over 216 counts (4% of their mean change with coverage), and 0.24 at worst, where no atom of the slab had moved by over 0.8 Å. Where one had, it was 0.037 eV a copy on average over 69 counts (11% of their mean change with coverage), and 0.23 at worst.", "In 54 random cases with no spin in the narrower cells, VASP's r²SCAN+rVV10 gave the changes in a copy's mean energy with coverage within 0.011 eV of this program's on average (2.4% of their mean size), and 0.05 eV at worst."], "search": "At each count the learned potential PET-MAD began 80 to 112 relaxations, of ordered and random arrangements and of changes to the lowest. Another learned potential also ranked the lowest, with short anneals. DFT relaxed up to 5 of each count, and a lower one may exist.", "reaction": "5 CH4(g) + 2 H2O(g) → acac* + 8.5 H2(g)", "how_to_read": "A further copy's energy is the mean for those added since the row before. Structures have z from the clean slab's highest atom, and leave out H. Distances between copies leave out H.", "clean_face_in_rev-vdW-DF2": {"sides_Å": [[13.32, 0.0], [-6.66, 11.53]], "repeats_of_its_smallest_cell": 12, "work_function_eV": 4.74, "highest_atoms_Å": "Si -1.11 9.62 -1.45; Si -1.11 5.77 -1.45; Si 2.22 7.70 -1.45; Si 5.55 9.62 -1.45; Si 2.22 3.85 -1.45; Si 5.55 5.77 -1.45; Si 8.88 7.69 -1.45; Si 2.22 0.01 -1.45; Si 5.55 1.93 -1.45; Si 8.88 3.85 -1.45; Si 8.88 0.01 -1.45; Si 12.21 1.93 -1.45; Ni -2.22 7.69 -0.73; Ni 11.10 3.85 -0.73; Ni 1.11 5.77 -0.73; Ni 4.44 7.69 -0.73; Ni 1.11 1.93 -0.73; Ni 4.44 3.85 -0.73; Ni 7.77 5.77 -0.73; Ni 7.77 9.62 -0.73; Ni 4.44 0.01 -0.73; Ni 7.77 1.93 -0.73; Ni 1.11 9.62 -0.73; Ni 11.10 0.01 -0.73; Si -3.33 9.62 0.00; Si -3.33 5.77 0.00; Si 0.00 7.70 0.00; Si 3.33 9.62 0.00; Si 0.00 3.85 0.00; Si 3.33 5.77 0.00; Si 6.66 7.69 0.00; Si 0.00 0.00 0.00; Si 3.33 1.93 0.00; Si 6.66 3.85 0.00; Si 6.66 0.01 0.00; Si 9.99 1.93 0.00"}, "layers": [{"copies": 1, "per_nm²": 0.7, "each_further_copy_eV": {"rev-vdW-DF2": 4.02, "r²SCAN+rVV10": 4.53, "optB88-vdW": 3.77, "RPBE": 5.87, "range": "2.10 eV, 46% of their mean size (0.76 eV without RPBE)", "signs": "agree"}, "in_rev-vdW-DF2": {"copies_by_their_bonds": {"O to 1 Si (×2)": 1}, "bonds_to_the_slab_Å": {"O–Si": "1.75"}, "mean_bader_charge_e": -1.04, "work_function_eV": 3.86, "largest_move_of_a_slab_atom_Å": 0.13, "structure_Å": "C 4.58 6.76 3.24; C 3.19 6.86 2.71; O 2.89 6.06 1.72; C 2.28 7.80 3.20; C 1.01 8.12 2.71; C 0.24 9.28 3.23; O 0.47 7.46 1.72"}}, {"copies": 2, "per_nm²": 1.3, "each_further_copy_eV": {"rev-vdW-DF2": 4.03, "r²SCAN+rVV10": 4.58, "optB88-vdW": 3.74, "RPBE": 5.97, "range": "2.23 eV, 49% of their mean size (0.84 eV without RPBE)", "signs": "agree"}, "mean_of_all_copies_eV": {"rev-vdW-DF2": 4.03, "r²SCAN+rVV10": 4.55, "optB88-vdW": 3.76, "RPBE": 5.92}, "in_rev-vdW-DF2": {"copies_by_their_bonds": {"O to 1 Si (×2)": 2}, "bonds_to_the_slab_Å": {"O–Si": "1.74 to 1.75"}, "to_the_nearest_other_copy_Å": "3.61", "mean_bader_charge_e": -1.16, "work_function_eV": 3.48, "largest_move_of_a_slab_atom_Å": 0.12, "structure_Å": "C -1.78 5.27 3.18; C -2.45 6.48 2.64; O -3.39 6.27 1.74; C -2.11 7.76 3.09; C -2.58 9.02 2.69; C -2.09 10.28 3.30; O -3.48 9.16 1.73; C -1.21 0.93 3.23; C 0.16 1.04 2.67; O 0.47 0.14 1.75; C 1.05 2.03 3.10; C 2.35 2.31 2.67; C 3.12 3.47 3.22; O 2.99 1.60 1.75"}}, {"copies": 3, "per_nm²": 2.0, "each_further_copy_eV": {"rev-vdW-DF2": 4.04, "r²SCAN+rVV10": 4.62, "optB88-vdW": 3.71, "RPBE": 6.08, "range": "2.37 eV, 51% of their mean size (0.91 eV without RPBE)", "signs": "agree"}, "mean_of_all_copies_eV": {"rev-vdW-DF2": 4.03, "r²SCAN+rVV10": 4.57, "optB88-vdW": 3.74, "RPBE": 5.97}, "in_rev-vdW-DF2": {"copies_by_their_bonds": {"O to 1 Si (×2)": 3}, "bonds_to_the_slab_Å": {"O–Si": "1.75 to 1.76"}, "to_the_nearest_other_copy_Å": "3.59 to 3.60", "mean_bader_charge_e": -1.18, "work_function_eV": 3.2, "largest_move_of_a_slab_atom_Å": 0.11, "structure_Å": "C -1.72 5.29 3.16; C -2.43 6.49 2.65; O -3.39 6.26 1.77; C -2.10 7.78 3.10; C -2.60 9.02 2.70; C -2.11 10.30 3.29; O -3.51 9.16 1.76; C -1.21 0.70 3.30; C 0.14 0.92 2.70; O 0.48 0.06 1.76; C 0.96 1.97 3.10; C 2.24 2.33 2.65; C 2.92 3.56 3.15; O 2.92 1.61 1.77; C 6.65 6.29 3.30; C 5.79 7.35 2.70; O 6.37 8.08 1.76; C 4.46 7.54 3.10; C 3.52 8.47 2.65; C 2.11 8.45 3.16; O 3.80 9.42 1.77"}}, {"copies": 4, "per_nm²": 2.6, "each_further_copy_eV": {"rev-vdW-DF2": 4.16, "r²SCAN+rVV10": 4.74, "optB88-vdW": 3.77, "RPBE": 6.47, "range": "2.70 eV, 56% of their mean size (0.97 eV without RPBE)", "signs": "agree"}, "mean_of_all_copies_eV": {"rev-vdW-DF2": 4.06, "r²SCAN+rVV10": 4.62, "optB88-vdW": 3.75, "RPBE": 6.1}, "in_rev-vdW-DF2": {"copies_by_their_bonds": {"O to 1 Si (×2)": 4}, "bonds_to_the_slab_Å": {"O–Si": "1.75 to 1.77"}, "to_the_nearest_other_copy_Å": "3.38", "mean_bader_charge_e": -1.2, "work_function_eV": 3.02, "largest_move_of_a_slab_atom_Å": 0.12, "structure_Å": "C 13.46 1.22 3.51; C 12.54 0.29 2.80; O 13.08 -0.38 1.79; C 11.20 0.15 3.17; C 10.22 -0.72 2.66; C 8.81 -0.65 3.13; O 10.50 -1.67 1.78; C 3.47 6.98 3.51; C 2.55 6.06 2.80; O 3.09 5.39 1.80; C 1.21 5.91 3.17; C 0.23 5.05 2.66; C -1.18 5.11 3.13; O 0.51 4.10 1.78; C 8.35 3.46 3.13; C 7.58 4.65 2.66; O 6.62 4.42 1.78; C 7.85 5.93 3.17; C 7.30 7.16 2.80; C 7.64 8.42 3.51; O 6.45 7.30 1.79; C 5.02 -2.31 3.13; C 4.25 -1.12 2.66; O 3.29 -1.35 1.78; C 4.52 0.16 3.17; C 3.97 1.39 2.80; C 4.31 2.66 3.51; O 3.12 1.53 1.79"}}, {"copies": 5, "per_nm²": 3.3, "each_further_copy_eV": {"rev-vdW-DF2": 5.43, "r²SCAN+rVV10": 5.99, "optB88-vdW": 5.09, "RPBE": 8.04, "range": "2.95 eV, 48% of their mean size (0.90 eV without RPBE)", "signs": "agree"}, "mean_of_all_copies_eV": {"rev-vdW-DF2": 4.34, "r²SCAN+rVV10": 4.89, "optB88-vdW": 4.02, "RPBE": 6.49}, "in_rev-vdW-DF2": {"copies_by_their_bonds": {"O to 1 Si (×2)": 3, "C to 1 Si; O to 1 Si (×2)": 1, "O to 1 Si": 1}, "bonds_to_the_slab_Å": {"C–Si": "2.10", "O–Si": "1.70 to 1.86"}, "to_the_nearest_other_copy_Å": "3.06 to 3.17", "mean_bader_charge_e": -1.23, "work_function_eV": 3.37, "largest_move_of_a_slab_atom_Å": 0.3, "structure_Å": "C 9.46 5.61 4.19; C 9.39 6.12 2.79; O 10.24 5.62 1.94; C 8.48 7.08 2.33; C 7.17 7.28 2.74; C 6.58 6.92 4.06; O 6.34 7.79 1.87; C -1.07 7.52 3.47; C -0.14 6.81 2.54; O 0.43 7.66 1.64; C 0.14 5.49 2.63; C 1.11 4.65 1.88; C 1.48 3.43 2.73; O 2.35 5.38 1.61; C 5.41 3.29 3.50; C 6.78 3.30 2.92; O 6.92 3.99 1.80; C 7.86 2.66 3.52; C 9.12 2.36 2.98; C 10.23 1.78 3.78; O 9.40 2.62 1.73; C 2.53 8.86 3.89; C 2.65 9.72 2.68; O 3.54 9.29 1.81; C 1.88 10.82 2.32; C 0.65 11.27 2.81; C 0.23 11.22 4.24; O -0.20 11.78 1.96; C -2.89 10.68 4.13; C -4.33 10.25 4.04; O -4.78 9.42 4.84; C -5.08 10.89 2.97; C -6.43 10.94 2.86; C -7.39 10.39 3.86; O -7.04 11.55 1.83"}}, {"copies": 7, "per_nm²": 4.6, "each_further_copy_eV": {"rev-vdW-DF2": 4.96, "r²SCAN+rVV10": 5.56, "optB88-vdW": 4.62, "RPBE": 7.18, "range": "2.56 eV, 46% of their mean size (0.94 eV without RPBE)", "signs": "agree"}, "mean_of_all_copies_eV": {"rev-vdW-DF2": 4.51, "r²SCAN+rVV10": 5.08, "optB88-vdW": 4.19, "RPBE": 6.68}, "in_rev-vdW-DF2": {"copies_by_their_bonds": {"O to 1 Si (×2)": 4, "O to 1 Si": 3}, "bonds_to_the_slab_Å": {"O–Si": "1.72 to 1.86"}, "to_the_nearest_other_copy_Å": "2.87 to 3.12", "mean_bader_charge_e": -0.93, "work_function_eV": 4.02, "largest_move_of_a_slab_atom_Å": 0.18, "structure_Å": "C 9.35 2.06 4.26; C 9.32 1.61 2.84; O 10.21 2.09 2.01; C 8.41 0.69 2.32; C 7.13 0.36 2.74; C 6.55 0.60 4.09; O 6.32 -0.17 1.85; C -0.38 8.42 3.98; C -0.46 7.64 2.71; O 0.34 8.09 1.77; C -1.30 6.60 2.36; C -2.49 6.08 2.86; C -2.96 6.12 4.27; O -3.27 5.48 1.99; C 2.87 1.83 4.26; C 2.72 1.41 2.83; O 3.58 1.92 1.98; C 1.76 0.54 2.34; C 0.47 0.23 2.78; C -0.10 0.40 4.14; O -0.36 -0.23 1.87; C -3.64 9.71 4.23; C -3.82 9.23 2.82; O -2.94 9.65 1.95; C -4.82 8.38 2.35; C -6.12 8.12 2.77; C -6.72 8.33 4.12; O -6.97 7.65 1.88; C 1.50 4.74 2.92; C 0.22 3.99 2.96; O -0.21 3.51 1.78; C -0.59 3.71 4.03; C -0.58 4.12 5.42; C 0.50 5.01 6.00; O -1.52 3.76 6.14; C 3.27 7.61 2.96; C 3.36 9.09 2.99; O 3.54 9.72 1.82; C 3.29 9.91 4.09; C 3.02 9.67 5.50; C 3.10 8.30 6.14; O 2.71 10.64 6.21; C 7.53 4.92 3.24; C 6.26 4.22 2.95; O 6.25 3.54 1.80; C 5.11 4.25 3.70; C 4.90 4.71 5.05; C 6.03 4.88 6.06; O 3.74 4.90 5.46"}}, {"copies": 8, "per_nm²": 5.2, "each_further_copy_eV": {"rev-vdW-DF2": 6.77, "r²SCAN+rVV10": 7.13, "optB88-vdW": 6.35, "RPBE": 10.08, "range": "3.73 eV, 49% of their mean size (0.78 eV without RPBE)", "signs": "agree"}, "mean_of_all_copies_eV": {"rev-vdW-DF2": 4.79, "r²SCAN+rVV10": 5.34, "optB88-vdW": 4.46, "RPBE": 7.11}, "in_rev-vdW-DF2": {"copies_by_their_bonds": {"O to 1 Si": 5, "O to 1 Si (×2)": 3}, "bonds_to_the_slab_Å": {"O–Si": "1.69 to 1.83"}, "to_the_nearest_other_copy_Å": "2.86 to 2.98", "mean_bader_charge_e": -0.88, "work_function_eV": 4.58, "largest_move_of_a_slab_atom_Å": 0.19, "structure_Å": "C 2.97 6.55 6.24; C 4.25 6.46 5.46; O 5.32 6.63 6.10; C 4.36 6.11 4.06; C 3.45 6.04 3.04; C 2.01 6.35 3.12; O 3.94 5.75 1.82; C 9.46 1.86 4.25; C 9.34 1.55 2.80; O 10.22 2.07 1.97; C 8.37 0.73 2.25; C 7.11 0.32 2.69; C 6.55 0.37 4.05; O 6.33 -0.19 1.76; C -0.55 7.99 4.13; C -0.68 7.47 2.75; O 0.03 8.11 1.84; C -1.44 6.41 2.30; C -2.59 5.79 2.79; C -3.01 5.65 4.21; O -3.39 5.27 1.89; C 1.66 0.58 5.76; C 2.24 0.55 4.36; O 3.44 0.78 4.22; C 1.46 0.26 3.17; C 0.11 0.23 3.02; C -0.90 0.28 4.12; O -0.46 0.14 1.81; C -3.29 9.36 4.16; C -3.51 9.05 2.73; O -2.78 9.68 1.85; C -4.47 8.17 2.23; C -5.69 7.84 2.79; C -6.01 8.00 4.23; O -6.63 7.41 1.98; C 1.80 3.39 2.91; C 0.33 3.57 2.94; O -0.27 3.64 1.74; C -0.56 3.58 3.98; C -0.48 3.55 5.43; C 0.74 3.95 6.21; O -1.53 3.27 6.05; C 4.67 9.15 3.01; C 3.25 9.51 2.96; O 2.72 9.56 1.73; C 2.36 9.68 3.99; C 2.45 9.74 5.44; C 3.75 9.85 6.22; O 1.38 9.78 6.08; C 7.38 4.48 3.33; C 6.23 3.60 3.00; O 6.18 3.24 1.70; C 5.23 3.17 3.80; C 5.05 3.35 5.24; C 6.21 3.55 6.21; O 3.90 3.31 5.72"}}], "denser_layers": "With 9 copies PET-MAD's relaxations left no such layer: two copies came within bonding distance (53 starts); one of the slab's atoms left its site (9 starts); a copy rose out of contact with the slab (2 starts). DFT didn't try that count. So the last row is where the search ended, and a real layer may saturate before or after it.", "unevenness": "In rev-vdW-DF2 these counts lie above patches of a thinner and a denser layer: 5 (0.32 eV a cell). Either the copies gather into islands, or the cell or the search missed a lower arrangement.", "whether_the_methods_agree_on_further_copies": {"margin_eV": 0.05, "on_each_member's_sign": {"agree": 7, "disagree": 0}, "on_each_pair's_order": {"agree": 16, "disagree": 1, "too_close_to_tell": 4}}, "run_times": ["a search for a fragment's layers with the learned potential PET-MAD (312 atoms): 13,655 s on 16 vCPUs (AMD EPYC).", "anneals by molecular dynamics, and relaxations with a learned potential, and not DFT, 7 runs (158 to 256 atoms): 53 to 129 s each on one shared H100.", "relaxations with a learned potential, and not DFT, 7 runs (158 to 256 atoms): 1 to 4 s each on one shared H100.", "rev-vdW-DF2 relaxation of a slab in our DFT code, 31 runs (144 to 256 atoms): 56 to 1,288 s each on 16 vCPUs (AMD EPYC).", "rev-vdW-DF2 single point on a slab in our DFT code, with a search for lower electronic states, 9 runs (144 to 256 atoms): 79 to 3,004 s each on 16 vCPUs (AMD EPYC).", "r²SCAN+rVV10 single point on a slab in our DFT code, with a search for lower electronic states, 8 runs (144 to 256 atoms): 226 to 494 s each on 16 vCPUs (AMD EPYC).", "optB88-vdW single point on a slab in our DFT code, with a search for lower electronic states, 8 runs (144 to 256 atoms): 64 to 120 s each on 16 vCPUs (AMD EPYC, Intel Xeon).", "RPBE single point on a slab in our DFT code, with a search for lower electronic states, 8 runs (144 to 256 atoms): 69 to 92 s each on 16 vCPUs (AMD EPYC)."]}